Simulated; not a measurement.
{"film": "amorphous Sn–Zn oxide (Sn:Zn = 1:1)", "defect": "one added H", "series": "Added H atoms in amorphous Sn–Zn oxide (Sn:Zn = 1:1), from site to site", "method": "Plane-wave PAW DFT in our DFT code, at the one k-point (¼, ¼, ¼) and at the film's own fixed lattice. r²SCAN found the structures, with the middle of a smooth cutoff at 330 eV in the searches and then at 540 eV. HSE06, DD-PBE0 and HISS are single points at those structures, at 510 eV. DD-PBE0 has 1/ε∞ = 0.263 of exact exchange, by the film's calculated ε∞, and HISS is a double range-separated hybrid. An even number of electrons was relaxed without spin, and then tested for a lower magnetic state in r²SCAN, but in the hybrids only at saddles with a narrow gap. \"HSE06, relaxed\" is no single point, but has each structure converged again in HSE06. At each charge DFT relaxed starting structures about the site, and for a full shell that stayed there a learned potential proposed more. The lowest form at the site was taken, which needn't be the lowest in the cell. Where hops were searched, it then settled, step by step, into any lower minimum that it reaches with its electrons kept, either over less than 0.2 eV or, if that minimum is no hop away, by a way no higher than its lowest hop. Values are for the settled form unless they say otherwise. H was searched throughout one sphere, of radius 3.5 Å about an O, so its forms lie at different places. At +1 it's a hydroxyl. At −1 it was searched as H⁻ on metal, and separately as a hydroxyl beside two electrons that metals trap within 4.2 Å of the H, and a level takes the lower of those in each method unless it says otherwise. That second search mostly began by drawing two metals together as the O between them made way, or by making room for a lone pair on any Sn, Sb or Ge. It had no learned potential, hops or settling, so how fast its form arises is unknown, and charge 0 wasn't started from it. A formation energy has the Fermi level at the conduction edge, counts O from ½O₂ and H from ½H₂ at rest, and has Kumagai and Oba's correction for a charge's images. A level (q/q′) is the Fermi level at which those charges tie. Levels are counted from the same method's conduction edge in the perfect cell, with its atoms at rest, so a negative one is in the gap and a positive one in the band. That edge is at Γ, from a 2×2×2 mesh. Electrons that spread over more than a quarter of the atoms are the band's, and give no value. Atoms' shares and charges, lengths and harmonic wavenumbers are r²SCAN's. A free energy adds the ideal gas and three modes for each atom that comes or goes, and no other change in the film's vibrations or edges. To see whether the glass itself had relaxed, each full shell's form was undone, with any missing O put back in the best of up to 25 holes. A form one hop away wasn't, and may include such a gain. It's the end of one of the lowest few hops, and others may end lower. A metal counts as bonded to O and to H within 2.6 and 2.35 Å for Sn and 2.5 and 2.25 Å for Zn. A bond to O is broken or made if it passes that by 0.15 Å on both sides. Coordinates are in Å from the O, the vacant site, the H or the middle of two H.", "film's_making": "The film is modelled by 6 cubic and periodic cells of 155 atoms, with no surface and no hydrogen of their own. They're fully oxidised (Sn at +4, Zn at +2), so no cation dopes them, and they have no carriers. A learned potential cooled each from a melt, at 30 K/ps from 1,900 to 700 K, at no pressure. Its cations began mixed at random, and cells so small can't show whether they would separate. r²SCAN relaxed the cells to zero pressure, though a cube keeps a shear stress, mostly of 1 to 2 GPa, and aged them: it put a vacancy (neutral, and +2) or a proton at each O, or a hydride beside each metal atom, relaxed, undid that and relaxed again, and kept forms that were over 0.04 eV lower with no O–O or metal–metal bond. A wider search can still find lower ones. A sputtered or ALD film isn't made so, and its structure may differ.", "known_errors": "A random sample of defects was repeated, across some tens of amorphous oxides of In or Sn with various other cations. At the same structures, 34 r²SCAN levels differed in VASP by 0.03 eV, and 70 formation energies by 0.05 (root mean squares; 2 and 4% of the gap). From each method's conduction edge, 136 levels lay on average 0.53 eV higher in r²SCAN than in the RPA with G₀W₀'s edge, and 0.38 higher in HSE06 (20 and 14% of G₀W₀'s gap). DD-PBE0's and HISS's differed from the RPA's by 2 and 4% of it (root mean squares), though their gaps are 19 and 23% wider. None of those was a one-electron level, or that of a hydroxyl's own search. At 16 sites in ten oxides with other cations than In, Ga and Zn, about 50% more starts were added to r²SCAN's search for a hydroxyl at −1. Fourteen kept their energy within 0.05 eV. One came out 0.09 eV higher, and one 0.74 lower, which lowers its level by about a third of r²SCAN's gap. The following tests are of the same methods in amorphous In–Ga–Zn oxides. At 34 sites r²SCAN's search was repeated with twice the effort and another seed. Of their 60 forms, 49 kept their energy within 0.05 eV. Seven came out lower, by up to 0.4 eV (about 30% of r²SCAN's gap), and four higher, by up to 0.75. Forms in five compositions were relaxed again in cells eight times as large, in r²SCAN at the lower cutoff and with no new search. Some bare vacancies then gave their electrons to the band, and fell by 0.4 to 1.5 eV (30% of r²SCAN's gap or more), so the small cell can hold forms that a film wouldn't. They were all three neutral ones whose filled level lay within 0.3 eV of the conduction edge, three of 13 from there to 0.7, and seven of nine at +1 within 0.6, but none of 13 deeper forms. With electrons kept at the defect, 39 levels moved by 0.05 eV (root mean square; 4% of that gap), and 81 formation energies by 0.06, but 20 others, in which more than five atoms move over 0.5 Å, by 0.18 (15%). Those tests were made before the hydroxyl was searched at −1. With about twice the starts its energy stayed within 0.05 eV at 17 of 24 sites, fell at six, by up to 0.3 eV (about 25% of r²SCAN's gap), and rose at one, by 0.4. A site then also starts from the whole cell's other minima, which lowered about one in eight, by a median of 0.3 eV and up to 1.2. Others may be missed by as much. In cells eight times as large, 20 forms with two electrons trapped beside one H were relaxed again too. Five of the nine whose filled level lay over r²SCAN's conduction edge or within 0.3 eV of it gave them to the band, but none of 11 deeper ones. With their electrons kept, their levels moved by 0.05 eV (root mean square; 3% of r²SCAN's gap). With the hydroxyl, 13 r²SCAN levels differed in VASP by 0.02 eV (2% of the gap), and 11 lay on average 0.57 eV over the RPA's, HSE06's 0.36 over, DD-PBE0's 0.04 under and HISS's 0.06 over (19, 12, 1 and 2% of G₀W₀'s gap). The correction for images puts its whole charge at the H, which by a model of two point charges lowers its level by about 0.02 eV.", "lab_check": "Nothing that this method gives for defects in this film has been checked against measurements. Against six measured amorphous oxides with Sn or Mg, HSE06's gaps were on average 31% too narrow, and HISS's and DD-PBE0's 12 and 15% off (root mean squares). What follows is of the same method in oxides of In, Ga and Zn alone. We found no measured thermodynamic level or formation energy of this defect in an amorphous film, so those and their trends with composition are unchecked. r²SCAN and HSE06 make H a shallow donor in crystalline ZnO, In₂O₃ and β-Ga₂O₃, as H or muonium is observed to be, while DD-PBE0 and HISS put its (+1/−1) level 0.3 eV under β-Ga₂O₃'s conduction edge. In dense amorphous InGaZnO₄ each method makes the lowest H⁺ stabler than the lowest H⁻ up to the conduction edge, in all eight cells, and in HSE06 no neutral atom was stable at any of 58 sites, as measured carriers and muons imply. A hydroxyl beside two trapped electrons, which was searched after that check, is stabler than the cell's lowest H⁺ at the edge in one of them in DD-PBE0 and HISS, and in none in r²SCAN or HSE06. With no bar set, H⁻'s filled level there (at the 50 or so sites where it stood out from the valence band) was on average 27% shallower in HSE06 than a measured state that grows with H but may be OH's, and 3 to 6% deeper in HISS and DD-PBE0. Five of hydrogen's harmonic wavenumbers in crystalline ZnO and In₂O₃ were 5.3% from measured ones in r²SCAN (root mean square, with the stretches' anharmonicity taken out), which just misses our bar of 5%. HSE06's gap of amorphous InGaZnO₄ is 21% under measured ones, and DD-PBE0's and HISS's are 8 to 9% over.", "cell": {"atoms": "Sn31 Zn31 O93", "side_Å": 12.5, "film's_density_g/cm³": 6.2}, "site": "cell 1, site 73, an O that was chosen at random, apart from its cell's others", "cell's_gap_eV": {"r²SCAN": 1.24, "HSE06": 2.35, "DD-PBE0": 3.18, "HISS": 3.27, "HSE06, relaxed": 2.45}, "calculated_static_permittivity_in_the_correction": 13.5, "charges": [{"charge": "+1", "starting_structures": "57, of which 11 went to another place or bonding", "hydrogen_is": "a hydroxyl", "hydrogen": [{"nearest_O_Å": 0.976, "next_O_Å": 2.09, "between_those_O_Å": 2.96, "nearest_O's_metals": "Sn at 2.10 Å (6 O), Sn at 2.11 Å (6 O)", "Bader_charge_e": 0.64}], "from_the_chosen_site_Å": 3.39, "film's_change": {"furthest_move": "Zn by 1.22 Å", "move_over_0.5_Å": "3 Zn and 2 O", "bonds_broken": "1 Sn–O and 3 Zn–O", "bonds_made": "1 Sn–O and 4 Zn–O"}, "atoms_within_3.5_Å_xyz": "H 0.00 0.00 0.00; O -0.04 -0.14 0.97; O 1.18 0.40 -1.68; Sn 1.58 -0.96 2.03; O -1.48 2.25 -0.68; Sn -1.62 -0.02 2.37; O 2.50 -1.56 0.29; O 1.33 2.70 0.02; O -0.51 -2.71 -1.28; Sn -0.37 3.07 0.93; Sn 2.98 -0.32 -1.26; O -1.75 2.00 1.94; O -1.49 0.09 -2.98; O -3.25 0.03 1.15; O 2.50 0.77 2.27", "H's_wavenumbers_cm⁻¹": [3553, 957, 505], "formation_energy_eV": {"r²SCAN": -1.01, "HSE06": -0.77, "DD-PBE0": -0.41, "HISS": -0.32, "HSE06, relaxed": -0.71}, "of_which_the_images'_correction_in_r²SCAN_eV": 0.1, "to_add_for_a_free_energy_eV": {"for its H, against 0.05 bar of H₂": {"100 °C": 0.42}}}, {"charge": "0", "searched_without": "any start from the hydroxyl beside trapped electrons, which with one electron may be a form too, and the lowest", "starting_structures": "3, of which 1 trapped their charge elsewhere in the film and 2 gave electrons to the conduction band", "no_form": "r²SCAN found none here, and the hybrids weren't tried."}, {"charge": "−1", "searched_as": "H⁻ on metal", "starting_structures": "45, of which 9 went to another place or bonding and 12 gave electrons to the conduction band", "hydrogen_is": "H on metal", "hydrogen": [{"nearest_O_Å": 2.368, "its_metals": "Sn at 1.69 Å (5 O)", "Bader_charge_e": -0.24}], "from_the_chosen_site_Å": 2.31, "film's_change": {"furthest_move": "Sn by 1.09 Å", "move_over_0.5_Å": "2 Sn, 1 Zn and 5 O", "bonds_broken": "3 Sn–O and 2 Zn–O", "bonds_made": "1 Sn–O and 3 Zn–O"}, "atoms_within_3.5_Å_xyz": "H 0.00 0.00 0.00; Sn -0.53 -1.36 -0.85; O -0.68 2.26 0.20; O 2.04 0.79 -1.05; O 0.79 0.59 2.29; O -0.81 0.24 -2.50; O 0.52 -2.64 0.33; O -2.55 -1.14 -0.32; O 1.04 -1.59 -2.54; Sn 1.30 0.43 -2.88; Sn -2.59 1.96 0.72; O -2.50 0.59 2.15; Sn 0.56 2.82 1.78; Sn -0.91 0.42 3.33; Sn -1.36 2.27 -2.26", "H's_wavenumbers_cm⁻¹": [1985, 705, 575], "highest_filled_Kohn–Sham_level_with_over_8%_on_H,_where_near_or_over_the_valence_edge_eV": {"r²SCAN": -1.13, "HSE06": -2.07, "DD-PBE0": -2.89, "HISS": -2.93, "HSE06, relaxed": -2.18}, "formation_energy_eV": {"r²SCAN": 1.22, "HSE06": 1.04, "DD-PBE0": 0.68, "HISS": 0.71, "HSE06, relaxed": 0.98}, "of_which_the_images'_correction_in_r²SCAN_eV": 0.03, "a_lower_form_one_hop_away": {"hop": "from H on metal to a hydroxyl", "barrier_in_r²SCAN_eV": 0.3, "formation_energy_eV": {"r²SCAN": 0.66, "HSE06": 0.39, "DD-PBE0": 0.04, "HISS": 0.1, "HSE06, relaxed": 0.32}}}, {"charge": "−1", "searched_as": "a hydroxyl beside two trapped electrons", "starting_structures": "132, of which 18 went to another place or bonding, 72 gave electrons to the conduction band and 4 trapped their charge elsewhere in the film", "hydrogen_is": "a hydroxyl", "hydrogen": [{"nearest_O_Å": 0.99, "next_O_Å": 1.81, "between_those_O_Å": 2.71, "nearest_O's_metals": "Sn at 2.01 Å (5 O), Sn at 2.20 Å (6 O)", "Bader_charge_e": 0.65}], "trapped_electrons": {"in_a_bond_or_lone_pair_whose_level_is_mixed_with_r²SCAN's_highest_valence_state,_or_lies_under_it": "Sn with 3 O (and gains 1.15 e)"}, "from_the_chosen_site_Å": 2.79, "film's_change": {"furthest_move": "Sn by 3.20 Å", "move_over_0.5_Å": "1 Sn, 1 Zn and 3 O", "bonds_broken": "6 Sn–O and 1 Zn–O", "bonds_made": "4 Sn–O and 5 Zn–O"}, "atoms_within_3.5_Å_xyz": "H 0.00 0.00 0.00; O 0.09 -0.42 0.89; O -0.91 1.13 -1.09; Sn -1.74 -0.61 1.72; O 1.66 -0.14 -2.05; O -0.05 -2.48 -1.41; Zn 2.82 0.36 -0.59; Sn 0.27 2.72 -1.00; Sn 1.38 0.06 2.60; O 2.04 2.13 -0.26; O -3.06 -1.04 0.29; O 0.93 2.01 2.46; O 2.99 0.14 1.50; O 2.76 -1.89 -0.19; O -2.32 1.21 2.21; Sn 1.87 -2.12 -1.96", "H's_wavenumbers_cm⁻¹": [3283, 1084, 632], "trapped_electrons'_Kohn–Sham_level_eV": {"HSE06": -1.72, "DD-PBE0": -2.5, "HISS": -2.37}, "formation_energy_eV": {"r²SCAN": 0.4, "HSE06": 0.28, "DD-PBE0": -0.07, "HISS": 0.08}, "of_which_the_images'_correction_in_r²SCAN_eV": 0.02, "relaxed_at_+1,_in_r²SCAN_at_the_lower_cutoff": {"over_the_form_given_at_+1_eV": 2.2, "film's_furthest_atom_from_its_first_place_Å": 3.25}}], "level_(+1/−1)_from_the_conduction_edge_eV": {"r²SCAN": 0.7, "HSE06": 0.53, "DD-PBE0": 0.17, "HISS": 0.2}, "that_level_with_each_form_at_−1_eV": {"searched as H⁻ on metal": {"r²SCAN": 1.11, "HSE06": 0.91, "DD-PBE0": 0.55, "HISS": 0.51, "HSE06, relaxed": 0.85}, "searched as a hydroxyl beside two trapped electrons": {"r²SCAN": 0.7, "HSE06": 0.53, "DD-PBE0": 0.17, "HISS": 0.2}}, "that_level_with_the_lower_forms_one_hop_away_eV": {"r²SCAN": 0.7, "HSE06": 0.53, "DD-PBE0": 0.17, "HISS": 0.2}, "stable_charge_at_the_conduction_edge,_before_any_hop": {"r²SCAN": "+1", "HSE06": "+1", "DD-PBE0": "+1", "HISS": "+1"}, "those_methods_agree_on_it": true, "notes": ["At charge +1, the film doesn't go back once the defect is undone, but in r²SCAN stays 0.09 eV over where it began.", "In the first form at −1, the film doesn't go back once the defect is undone, but in r²SCAN stays 0.53 eV over where it began.", "In the second form at −1, relaxing in HSE06 led to another structure, with a move of 0.6 Å, so that has no value.", "In the second form at −1, the film doesn't go back once the defect is undone, but in r²SCAN stays 1.97 eV over where it began."], "note_on_the_runs": "A run of rough relaxations has up to four, with the time of all and the steps of the longest.", "run_times": ["rough r²SCAN relaxations of a search, in our DFT code, 69 runs (155 to 156 atoms): 62 to 2,411 s each on 4 vCPUs (AMD EPYC, Intel Xeon).", "relaxations with a learned potential, and not DFT, 2 runs (156 atoms): 5 to 7 s each on one shared H100.", "r²SCAN relaxation and single point, in our DFT code, 7 runs (155 to 156 atoms): 212 to 479 s each on 8 vCPUs (AMD EPYC, Intel Xeon).", "single points in HSE06, DD-PBE0, HISS, with the search for lower states, in our DFT code, 2 runs (156 atoms): 770 to 858 s each on 16 vCPUs (AMD EPYC, Intel Xeon).", "HSE06 relaxation and single point, in our DFT code, 3 runs (155 to 156 atoms): 22 to 34 s each on one H100.", "r²SCAN force constants by finite differences, in our DFT code, 3 runs (156 atoms): 410 to 1,131 s each on 8 vCPUs (Intel Xeon).", "HSE06 relaxation and single point, in our DFT code (156 atoms): 939 s on 16 vCPUs (Intel Xeon).", "the molecule H₂ in each method, in our DFT code (2 atoms): 148 s on 8 vCPUs (AMD EPYC).", "single points in HSE06, DD-PBE0, HISS, with the search for lower states, in our DFT code, 2 runs (155 to 156 atoms): 52 to 57 s each on one H100.", "single points in r²SCAN, HSE06, DD-PBE0, HISS, with the search for lower states, in our DFT code (155 atoms): 123 s on one H100.", "single points in HSE06, with the search for lower states, in our DFT code (155 atoms): 35 s on one H100."]}